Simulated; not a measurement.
{"formula": "Fr2FeF6", "space_group": "I4/mmm", "property": "relaxed structure and formation energy", "method": {"name": "r²SCAN+U (U = 2.5 eV on Fe)", "program": "dft", "known_error": "On oxides and halides with a U in our tests, it missed measured formation enthalpies by 0.03 eV per atom and volumes by 1% on average."}, "notes": ["DFT took every step of the relaxation. No distortion of lower symmetry was looked for, except any that an order of spins or orbitals brings, so the crystal may be unstable against one.", "The values with spin–orbit coupling rest on a further run, with no atom moved and the spins started along c. All the others leave it out.", "The hull is built from a list of measured and predicted phases of these elements, in the same method. Most of those were relaxed by a learned potential and then loosely by DFT, which in a few left the potential's cell as it was.", "The energies of the metals with a U, and of O₂, F₂ and Cl₂, each have a shift that is fitted to measured formation enthalpies.", "In our tests on fluorides of Cr and Co, the method favoured the metal's higher valence by about 0.2 eV per metal atom, which bears on the energy above the hull.", "A label such as F1 counts that element's sites, in the structure's order.", "The formation energy is relative to bcc Fr (a calculated form, as the solid has never been made), Fe's fitted energy and F₂'s fitted energy.", "Nearly all the compounds of Fr from which the hull is built are copies of like elements' compounds, so a missing competing phase is likelier than usual.", "Francium has no stable isotope, so this crystal is radioactive.", "In our tests on five chlorides and bromides, the gap in r²SCAN with a U was up to 1.5 eV too narrow. We have tested no fluoride, whose gap may be several eV too narrow.", "r²SCAN+U can choose the wrong magnetic order, or give one to a crystal that really has none.", "With a U, an order of the d orbitals can distort a crystal far more than it really does."], "caution": "Some of these results are doubtful; see the notes after them.", "structure": {"cell": {"a": 6.638, "c": 8.746}, "sites": [["Fr", "4d", 0, 0.5, 0.25], ["Fe", "2a", 0, 0, 0], ["F", "4e", 0, 0, 0.2023], ["F", "8h", 0.2007, 0.2007, 0]], "relaxed_in": "r²SCAN+U (U = 2.5 eV on Fe)", "before_relaxation": {"source": "a guess, made by putting other elements into another crystal's structure, with its cell estimated from like compounds, by learned potentials and a fit to DFT's volumes", "space_group": "Fm-3m", "cell": {"a": 9.051}, "sites": [["Fr", "8c", 0.25, 0.25, 0.25], ["Fe", "4a", 0, 0, 0], ["F", "24e", 0.2025, 0, 0]]}}, "values": {"formation_energy_eV_per_atom": -2.637, "energy_above_hull_meV_per_atom": 0, "band_gap_eV": 0.67, "gap_is_direct": true, "least_direct_gap_eV": 0.67, "density_g_per_cm3": 5.31, "volume_Å3_per_atom": 21.41, "magnetic_order": "ferromagnetic", "kind_of_order_is_decided_in_this_method": false, "net_moment_μB_per_formula_unit": 4.0, "formation_energy_with_spin_orbit_eV_per_atom": -2.636, "band_gap_with_spin_orbit_eV": 0.67, "dimensions_of_bonding": 3, "is_polar": false, "nearest_neighbours_Å": {"Fe–F": 1.77, "Fr–F": 3.24}, "neighbours": {"Fr": "12 F (8 at 3.24 and 4 at 3.35 Å) [distorted FrF₁₂ cuboctahedron]", "Fe": "6 F (2 at 1.77 and 4 at 1.88 Å) [FeF₆ octahedron]", "F1": "1 Fe at 1.77 Å and 4 Fr at 3.35 Å", "F2": "1 Fe at 1.88 Å and 4 Fr at 3.24 Å"}, "shortest_distances_of_other_pairs_Å": {"Fr–Fe": 3.97}, "lowest_mixture_of_other_formulas": [{"formula": "Fr3FeF7", "space_group": "P4/mbm", "share_of_atoms": 0.407, "formation_energy_eV_per_atom": -2.664, "structure_is_by_analogy": true}, {"formula": "Fr2FeF5", "space_group": "P4/mmm", "share_of_atoms": 0.296, "formation_energy_eV_per_atom": -2.864, "structure_is_by_analogy": true}, {"formula": "FrFeF6", "space_group": "R-3m", "share_of_atoms": 0.296, "formation_energy_eV_per_atom": -2.25, "structure_is_by_analogy": true}], "energy_above_that_mixture_meV_per_atom": -36}, "notes_on_the_results": {"notes": ["The lowest orders that were compared lie within 1 meV per magnetic atom of each other, so in this method the crystal would order only below about 10 K, if at all, unless other pairs of spins couple more strongly.", "The crystal's relaxation began in space group Fm-3m with 9 atoms in the primitive cell, and didn't keep that symmetry.", "No other structure of this formula was found to lie lower.", "The magnetic order is undecided, since the lowest states are too close to rank with confidence.", "Occupations of the d shells' natural orbitals, out of 1 for each spin, with U = 2.5 eV on Fe: Fe, majority 0.99 × 4, 0.60 and minority 0.33, 0.29, 0.14 × 2, 0.13.", "The electrons with a U may settle in several states, and this is the lowest that a search found in this cell. The orbitals with a U have less symmetry than the starting structure, and the atoms were free to follow.", "The band gap is direct, at the zone-boundary point k = (0, 0, 1). Both edges of the gap belong to the majority spin. Here k is in the reciprocal axes of the conventional cell."]}, "run_times": {"relaxation_and_ground_state": ["r²SCAN+U single point, 20 runs: from 9 s (9 atoms, 200 k-points) to 41 s (9 atoms, 192 k-points, spin-polarised) on 4 vCPUs, summing to 7.8 min.", "r²SCAN+U single point, 4 runs (18 atoms, spin-polarised): from 12 s (64 k-points, light settings) to 23 s (108 k-points) on 16 vCPUs (AMD EPYC), summing to 67 s.", "r²SCAN+U search for the lowest filling of the orbitals, 4 runs (9 atoms, 16 k-points, spin-polarised, light settings): 8 to 47 s each on 4 vCPUs, summing to 1.8 min.", "r²SCAN+U relaxation, 2 runs (9 atoms, 5×5×5 k-mesh, spin-polarised): 19 s (5 steps) and 20 s (6 steps) on 16 vCPUs (AMD EPYC).", "r²SCAN+U relaxation, 3 runs (9 atoms): from 13 s (5×5×5 k-mesh, 2 steps) to 78 s (75 k-points, spin-polarised, 7 steps) on 4 vCPUs (AMD EPYC), summing to 2.2 min.", "r²SCAN+U single point with band energies (9 atoms, 192 k-points, bands at 71 k-points, spin-polarised): 25 s on 16 vCPUs (AMD EPYC).", "r²SCAN+U single point with band energies, 2 runs (9 atoms, spin-polarised): 14 s (75 k-points, bands at 13 k-points) and 63 s (192 k-points, bands at 17 k-points) on 4 vCPUs.", "r²SCAN+U+SOC single point with band energies (9 atoms, 75 k-points, bands at 13 k-points): 24 s on 16 vCPUs (AMD EPYC).", "Together these used 94 vCPU-minutes."]}}